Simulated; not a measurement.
{"formula": "Sr3GeN3", "space_group": "R-3", "property": "surface energy and band edges", "of": {"face": "(1 0 -1 1)", "termination": "Sr, with N at 0.22 Å beneath it as cut"}, "method": {"name": "r²SCAN on a slab, with HSE06 for the band edges that are marked so", "program": "dft", "known_error": "In our tests on ten faces, ionisation energies were on average 0.4 eV off in HSE06 and 0.8 in r²SCAN, and up to 1.1 and 1.7 too low (MgO), and seven faces' affinities 0.3 and 0.4 eV off on average, and up to 0.9 and 1.2; the surface energy is untested."}, "notes": ["The cut breaks 14.4 Sr–N (2.57 to 2.63 Å) bonds per nm², for the two new faces together.", "The slab is bare and stoichiometric. A learned potential (PET-OMat) chose its cut and starting positions, from which r²SCAN relaxed it, with its middle held. A reconstruction may have been missed."], "caution": "Some of these results are doubtful; see the notes after them.", "structure": {"cell": {"a": 9.677, "c": 9.803}, "sites": [["Sr", "18f", 0.0504, 0.2801, 0.1723], ["Ge", "6c", 0, 0, 0.3698], ["N", "18f", 0.0408, 0.2051, 0.6927]], "relaxed_in": "r²SCAN", "starting_structure": "a calculated one from the Open Quantum Materials Database", "slab": {"atoms": 42, "thickness_A": 19.1, "surface_cell": {"a": 6.47, "b": 6.47, "gamma": 96.8}}}, "values": {"surface_energy_J_per_m2": 0.98, "ionisation_energy_eV": 2.18, "electron_affinity_eV": 1.76, "ionisation_energy_hse06_eV": 2.27, "electron_affinity_hse06_eV": 1.48, "gap_at_face_eV": 0.43, "tensile_surface_stress_averaged_over_directions_N_per_m": 0.6, "outer_atoms_move_out_from_slab_middle_A": {"Sr": -0.11}}, "ground_state": {"method": "r²SCAN", "program": "dft", "energy_above_hull_meV_per_atom": 0, "magnetic_order": "none"}, "notes_on_the_results": {"notes": ["Those differ slightly, which adds to the error of any difference between the runs, and can by itself fail a check.", "The remaining notes are on the crystal's structure and ground state.", "In r²SCAN, a gap as narrow as this crystal's is often half the real one, or less."]}, "run_times": {"this_property": ["The learned potential PET-OMat, first guess at the structure, which DFT may not use (14 atoms): 12 s on 4 vCPUs (AMD EPYC).", "The learned potential PET-OMat, screening and relaxations of candidate slabs, 3 runs (at most 128 atoms): from 55 s (1 face) to 6.4 min (14 faces) on 16 vCPUs (AMD EPYC), summing to 8.4 min.", "r²SCAN relaxation in a fixed cell, 8 runs (cell with vacuum): from 36 s (56 atoms, 9 k-points, 6 steps) to 2.1 min (70 atoms, 24 k-points, 4 steps) on 16 vCPUs (AMD EPYC), summing to 7.0 min.", "r²SCAN single point, 3 runs (cell with vacuum): from 33 s (56 atoms, 9 k-points) to 2.6 min (84 atoms, 36 k-points) on 16 vCPUs (AMD EPYC), summing to 4.3 min.", "r²SCAN single point, 8 runs: from 8 s (28 atoms, 9 k-points, cell with vacuum) to 3.0 min (70 atoms, 54 k-points, cell with vacuum) on 16 vCPUs (AMD EPYC), summing to 6.9 min.", "r²SCAN single point (14 atoms, 150 k-points): 35 s on 4 vCPUs (AMD EPYC).", "HSE06 single point with band energies (14 atoms, 81 k-points, bands at 2 k-points): 31 s on 16 vCPUs (AMD EPYC).", "r²SCAN single point with band energies (14 atoms, 81 k-points, bands at 1 k-point): 10 s on 4 vCPUs (AMD EPYC).", "r²SCAN single point with band energies (42 atoms, 25 k-points, bands at 20 k-points, cell with vacuum): 56 s on 16 vCPUs (AMD EPYC).", "HSE06 single point (56 atoms, 9 k-points, cell with vacuum): 32 min on 16 vCPUs (AMD EPYC).", "HSE06 single point, 2 runs (cell with vacuum): 49 s (28 atoms, 9 k-points) and 2.8 min (42 atoms, 12 k-points) on 16 vCPUs (AMD EPYC).", "Together these used 17 vCPU-hours.", "These runs were for 3 cuts of its faces together."]}}